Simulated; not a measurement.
{"formula": "Li3SrP2", "space_group": "C2/m", "property": "relaxed structure and formation energy", "method": {"name": "r²SCAN", "program": "dft", "known_error": "On compounds other than oxides and halides in our tests, it missed measured formation enthalpies by 0.06 eV per atom and volumes by 1.6% on average. Its competing phases and elements may have used any of our builds. Put on one zero, their energies agreed within 0.13 meV per atom in nine of ten, but about one magnetic run in fifty ended in another state."}, "notes": ["A learned potential took the relaxation's first steps, and DFT finished it. No distortion of lower symmetry was looked for, except any that an order of spins or orbitals brings, so the crystal may be unstable against one.", "The hull is built from a list of measured and predicted phases of these elements, in the same method. Most of those were relaxed by a learned potential and then loosely by DFT, which in a few left the potential's cell as it was.", "A label such as Li1 counts that element's sites, in the structure's order.", "The formation energy is relative to bcc Li, fcc Sr (ferromagnetic in r²SCAN, unlike the real metal; the moments lower that metal by about 8 meV per Sr atom) and black P (measured enthalpies usually start from red P or else from white P, which lies higher).", "Our list of phases has no other structure of this formula, so none was compared."], "caution": "Some of these results are doubtful; see the notes after them.", "structure": {"cell": {"a": 15.088, "b": 4.236, "c": 7.612, "beta": 115.45}, "sites": [["Li", "4i", 0.0314, 0, 0.3514], ["Li", "4i", 0.3171, 0, 0.5485], ["Li", "4i", 0.3929, 0, 0.2949], ["Sr", "4i", 0.1496, 0, 0.0766], ["P", "4i", 0.1811, 0, 0.6738], ["P", "4i", 0.4841, 0, 0.8414]], "relaxed_in": "r²SCAN", "before_relaxation": {"source": "a calculated one from the Alexandria database", "space_group": "C2/m", "cell": {"a": 15.113, "b": 4.245, "c": 7.622, "beta": 115.42}, "sites": [["Li", "4i", 0.0314, 0, 0.3517], ["Li", "4i", 0.3168, 0, 0.5481], ["Li", "4i", 0.3938, 0, 0.2968], ["Sr", "4i", 0.1497, 0, 0.0763], ["P", "4i", 0.1813, 0, 0.6741], ["P", "4i", 0.4838, 0, 0.8409]]}}, "values": {"formation_energy_eV_per_atom": -0.961, "energy_above_hull_meV_per_atom": 11, "cohesive_energy_eV_per_atom": 3.18, "band_gap_eV": 0.57, "gap_is_direct": false, "least_direct_gap_eV": 1.05, "density_g_per_cm3": 2.58, "volume_Å3_per_atom": 18.3, "magnetic_order": "none", "dimensions_of_bonding": 3, "is_polar": false, "nearest_neighbours_Å": {"P–P": 2.25, "Li–P": 2.45, "Sr–P": 3.17}, "neighbours": {"Li1": "4 P (1 at 2.52, 2 at 2.53 and 1 at 3.13 Å) and 5 Li (1 at 2.80, 2 at 2.88 and 2 at 2.97 Å) [LiP₄ tetrahedron, uneven bonds, angles 97 to 122°]", "Li2": "4 P (1 at 2.55, 1 at 2.61 and 2 at 2.72 Å) and 1 Li at 2.63 Å [LiP₄ tetrahedron, angles 102 to 117°]", "Li3": "3 P (2 at 2.45 and 1 at 2.49 Å) [LiP₃ trigonal plane]", "Sr": "7 P at 3.17 to 3.30 Å and 8 Li at 3.23 to 3.41 Å", "P1": "7 Li (6 at 2.45 to 2.72 and 1 at 3.13 Å) and 3 Sr (2 at 3.23 and 1 at 3.30 Å)", "P2": "1 P at 2.25 Å, 4 Li (1 at 2.49, 2 at 2.53 and 1 at 2.55 Å) and 4 Sr (2 at 3.17 and 2 at 3.18 Å)"}, "lowest_mixture_of_other_formulas": [{"formula": "Li4SrP2", "space_group": "R-3m", "share_of_atoms": 0.583, "formation_energy_eV_per_atom": -0.964, "structure_is_from": "the Materials Project"}, {"formula": "Li2SrP2", "space_group": "I4/mmm", "share_of_atoms": 0.417, "formation_energy_eV_per_atom": -0.982, "structure_is_from": "OQMD"}], "energy_above_that_mixture_meV_per_atom": 11}, "notes_on_the_results": {"notes": ["With a gap as narrow as this crystal's, r²SCAN can put the wrong valley lowest, as it does in Ge.", "Through its 4 P, Li1 shares a face with 1 Sr, edges with 5 Li and 1 Sr, and corners with 8 Li (Li–P–Li 81 to 158°) and 9 Sr. Through its 4 P, Li2 shares edges with 5 Li and 3 Sr, and corners with 11 Li (Li–P–Li 99 to 158°) and 7 Sr. Through its 3 P, Li3 shares edges with 3 Li and 3 Sr, and corners with 9 Li (Li–P–Li 81 to 149°) and 4 Sr. Through its 7 P, Sr shares faces with 1 Li and 3 Sr, edges with 7 Li and 4 Sr, and corners with 20 Li.", "The relaxed crystal is itself among the listed phases, one from Alexandria.", "No moments survive from a start with parallel spins.", "The band gap is indirect, from the zone-boundary point k = (1, 0, −0.5) to the zone-boundary point k = (0.5, 0.5, −0.5). The least direct gap lies at a point near k = (0.6, 0, −0.53). Here k is in the reciprocal axes of the conventional cell.", "At its size, the gap in r²SCAN is typically 20 to 40% too narrow, by our tests, and can be under half the real one."]}, "run_times": {"relaxation_and_ground_state": ["The learned potential PET-MAD, first guess at the structure, which DFT may not use (12 atoms): 12 s on 4 vCPUs (Intel Xeon).", "r²SCAN single point (12 atoms, 48 k-points, spin-polarised): 7 s on 4 vCPUs (AMD EPYC 9R45).", "r²SCAN single point (12 atoms, 200 k-points): 2 s on one H100 GPU.", "r²SCAN relaxation (12 atoms, 96 k-points, 5 steps): 10 s on 4 vCPUs (Intel Xeon 6975P-C).", "r²SCAN single point with band energies, 2 runs (12 atoms, 108 k-points): 24 s (bands at 176 k-points) and 28 s (bands at 20 k-points) on 4 vCPUs.", "r²SCAN single point with band energies (12 atoms, 108 k-points, bands at 74 k-points): 6 s on 16 vCPUs (AMD EPYC).", "Together these used 7.0 vCPU-minutes and 2 s of an H100."]}}